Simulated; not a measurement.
{"series": "Ions by the loss of I from GaI2X, in the gas", "what_changes": "the ligand X", "about": "These values are gathered from the members' own records, and the series may have further members that aren't given here. A pair of members is compared in the methods that have both. The methods disagree on it if two put it in opposite orders, each by more than any stated margin, and it's otherwise too close to tell if one is within that margin. Signs are counted likewise. A percentage is null where the mean size is within the margin. Agreement between methods doesn't show that they're right.", "quantities": [{"quantity": "the threshold at 0 K of dissociative attachment, with the electron on what is lost, in eV", "methods_and_checks": ["A threshold is the least energy that an electron has to bring for the parts at rest, with no barrier or resonance calculated, and a negative one means that the step gives out energy. Single points in PySCF, in a triple-zeta basis with diffuse functions (quadruple zeta for CCSD(T)), on ωB97X-D3(BJ) structures, with a shared spin–orbit shift and, unless the value is vertical, zero-point energy. A member may never have been made. Each ion has the lowest form that any start reached. Other isomers weren't searched for, and may lie lower. Thresholds of attachment aren't checked against measurements."], "members": [{"member": "e⁻ + GaHI2 → GaHI + I⁻ (X = H)", "ωB97M-V": 0.01, "PBE0-D3(BJ)": 0.06, "r²SCAN-D4": -0.01, "B2GP-PLYP-D3(BJ)": 0.15, "CCSD(T)": 0.07}, {"member": "e⁻ + GaMeI2 → GaMeI + I⁻ (X = Me)", "ωB97M-V": 0.07, "PBE0-D3(BJ)": 0.12, "r²SCAN-D4": 0.04, "B2GP-PLYP-D3(BJ)": 0.21, "CCSD(T)": 0.13}, {"member": "e⁻ + GaFI2 → GaFI + I⁻ (X = F)", "ωB97M-V": -0.2, "PBE0-D3(BJ)": -0.15, "r²SCAN-D4": -0.2, "B2GP-PLYP-D3(BJ)": -0.05, "CCSD(T)": -0.1}, {"member": "e⁻ + GaClI2 → GaClI + I⁻ (X = Cl)", "ωB97M-V": -0.19, "PBE0-D3(BJ)": -0.14, "r²SCAN-D4": -0.21, "B2GP-PLYP-D3(BJ)": -0.05, "CCSD(T)": -0.11}, {"member": "e⁻ + GaI3 → GaI2 + I⁻ (X = I)", "ωB97M-V": -0.25, "PBE0-D3(BJ)": -0.2, "r²SCAN-D4": -0.27, "B2GP-PLYP-D3(BJ)": -0.1, "CCSD(T)": -0.17}], "agreement": {"margin": 0.05, "all methods": {"on_each_member's_sign": {"agree": 1, "disagree": 0, "too_close_to_tell": 4}, "on_each_pair's_order": {"agree": 6, "disagree": 0, "too_close_to_tell": 4}}, "PBE0-D3(BJ) against ωB97M-V": {"on_each_member's_sign": {"agree": 4, "disagree": 0, "too_close_to_tell": 1}, "on_each_pair's_order": {"agree": 8, "disagree": 0, "too_close_to_tell": 2}, "mean_difference": 0.05, "mean_absolute_difference_as_percent_of_the_mean_size": 34.7, "mean_absolute_difference_in_changes_between_members_as_percent_of_their_mean_size": 0.0}, "r²SCAN-D4 against ωB97M-V": {"on_each_member's_sign": {"agree": 3, "disagree": 0, "too_close_to_tell": 2}, "on_each_pair's_order": {"agree": 7, "disagree": 0, "too_close_to_tell": 3}, "mean_difference": -0.018, "mean_absolute_difference_as_percent_of_the_mean_size": 12.5, "mean_absolute_difference_in_changes_between_members_as_percent_of_their_mean_size": 7.1}, "B2GP-PLYP-D3(BJ) against ωB97M-V": {"on_each_member's_sign": {"agree": 2, "disagree": 0, "too_close_to_tell": 3}, "on_each_pair's_order": {"agree": 7, "disagree": 0, "too_close_to_tell": 3}, "mean_difference": 0.144, "mean_absolute_difference_as_percent_of_the_mean_size": 100.0, "mean_absolute_difference_in_changes_between_members_as_percent_of_their_mean_size": 3.5}, "CCSD(T) against ωB97M-V": {"on_each_member's_sign": {"agree": 4, "disagree": 0, "too_close_to_tell": 1}, "on_each_pair's_order": {"agree": 8, "disagree": 0, "too_close_to_tell": 2}, "mean_difference": 0.076, "mean_absolute_difference_as_percent_of_the_mean_size": 52.8, "mean_absolute_difference_in_changes_between_members_as_percent_of_their_mean_size": 11.8}}}, {"quantity": "the threshold at 0 K of dissociative ionisation, in eV", "methods_and_checks": ["A threshold is the least energy that an electron has to bring for the parts at rest, with no barrier or resonance calculated, and a negative one means that the step gives out energy. Single points in PySCF, in a triple-zeta basis with diffuse functions (quadruple zeta for CCSD(T)), on ωB97X-D3(BJ) structures, with a shared spin–orbit shift and, unless the value is vertical, zero-point energy. A member may never have been made. Each ion has the lowest form that any start reached. Other isomers weren't searched for, and may lie lower. The check that follows covers only the members that are marked as within it. On 16 measured thresholds of dissociative ionisation (of halomethanes, three hydrides and three carbonyls), ωB97M-V is off by a mean of 0.25 eV (2.1%), which passes the limit of 3% that was set beforehand, as do its trends."], "members": [{"member": "e⁻ + GaHI2 → GaHI⁺ + I + 2 e⁻ (X = H)", "ωB97M-V": 10.12, "PBE0-D3(BJ)": 10.25, "r²SCAN-D4": 10.31, "B2GP-PLYP-D3(BJ)": 10.19, "CCSD(T)": 10.16}, {"member": "e⁻ + GaMeI2 → GaMeI⁺ + I + 2 e⁻ (X = Me)", "ωB97M-V": 9.7, "PBE0-D3(BJ)": 9.8, "r²SCAN-D4": 9.85, "B2GP-PLYP-D3(BJ)": 9.76, "CCSD(T)": 9.76}, {"member": "e⁻ + GaFI2 → GaFI⁺ + I + 2 e⁻ (X = F)", "ωB97M-V": 10.85, "PBE0-D3(BJ)": 10.98, "r²SCAN-D4": 11.05, "B2GP-PLYP-D3(BJ)": 10.93, "CCSD(T)": 10.9}, {"member": "e⁻ + GaClI2 → GaClI⁺ + I + 2 e⁻ (X = Cl)", "ωB97M-V": 10.47, "PBE0-D3(BJ)": 10.59, "r²SCAN-D4": 10.64, "B2GP-PLYP-D3(BJ)": 10.54, "CCSD(T)": 10.51}, {"member": "e⁻ + GaI3 → GaI2⁺ + I + 2 e⁻ (X = I)", "ωB97M-V": 10.1, "PBE0-D3(BJ)": 10.2, "r²SCAN-D4": 10.23, "B2GP-PLYP-D3(BJ)": 10.13, "CCSD(T)": 10.1}], "agreement": {"margin": 0.05, "all methods": {"on_each_member's_sign": {"agree": 5, "disagree": 0}, "on_each_pair's_order": {"agree": 9, "disagree": 0, "too_close_to_tell": 1}}, "PBE0-D3(BJ) against ωB97M-V": {"on_each_member's_sign": {"agree": 5, "disagree": 0}, "on_each_pair's_order": {"agree": 9, "disagree": 0, "too_close_to_tell": 1}, "mean_difference": 0.116, "mean_absolute_difference_as_percent_of_the_mean_size": 1.1, "mean_absolute_difference_in_changes_between_members_as_percent_of_their_mean_size": 3.4}, "r²SCAN-D4 against ωB97M-V": {"on_each_member's_sign": {"agree": 5, "disagree": 0}, "on_each_pair's_order": {"agree": 9, "disagree": 0, "too_close_to_tell": 1}, "mean_difference": 0.168, "mean_absolute_difference_as_percent_of_the_mean_size": 1.6, "mean_absolute_difference_in_changes_between_members_as_percent_of_their_mean_size": 6.7}, "B2GP-PLYP-D3(BJ) against ωB97M-V": {"on_each_member's_sign": {"agree": 5, "disagree": 0}, "on_each_pair's_order": {"agree": 9, "disagree": 0, "too_close_to_tell": 1}, "mean_difference": 0.062, "mean_absolute_difference_as_percent_of_the_mean_size": 0.6, "mean_absolute_difference_in_changes_between_members_as_percent_of_their_mean_size": 4.1}, "CCSD(T) against ωB97M-V": {"on_each_member's_sign": {"agree": 5, "disagree": 0}, "on_each_pair's_order": {"agree": 9, "disagree": 0, "too_close_to_tell": 1}, "mean_difference": 0.038, "mean_absolute_difference_as_percent_of_the_mean_size": 0.4, "mean_absolute_difference_in_changes_between_members_as_percent_of_their_mean_size": 4.9}}}, {"quantity": "the threshold at 0 K of dissociative attachment, with the electron on what remains, in eV", "methods_and_checks": ["A threshold is the least energy that an electron has to bring for the parts at rest, with no barrier or resonance calculated, and a negative one means that the step gives out energy. Single points in PySCF, in a triple-zeta basis with diffuse functions (quadruple zeta for CCSD(T)), on ωB97X-D3(BJ) structures, with a shared spin–orbit shift and, unless the value is vertical, zero-point energy. A member may never have been made. Each ion has the lowest form that any start reached. Other isomers weren't searched for, and may lie lower. Thresholds of attachment aren't checked against measurements."], "members": [{"member": "e⁻ + GaHI2 → GaHI⁻ + I (X = H)", "ωB97M-V": 0.71, "PBE0-D3(BJ)": 0.93, "r²SCAN-D4": 0.94, "B2GP-PLYP-D3(BJ)": 0.96, "CCSD(T)": 0.79}, {"member": "e⁻ + GaMeI2 → GaMeI⁻ + I (X = Me)", "ωB97M-V": 0.86, "PBE0-D3(BJ)": 1.1, "r²SCAN-D4": 1.1, "B2GP-PLYP-D3(BJ)": 1.09, "CCSD(T)": 0.93}, {"member": "e⁻ + GaFI2 → GaFI⁻ + I (X = F)", "ωB97M-V": -0.4, "PBE0-D3(BJ)": -0.16, "r²SCAN-D4": -0.14, "B2GP-PLYP-D3(BJ)": -0.14, "CCSD(T)": -0.26}, {"member": "e⁻ + GaClI2 → GaClI⁻ + I (X = Cl)", "ωB97M-V": -0.44, "PBE0-D3(BJ)": -0.21, "r²SCAN-D4": -0.2, "B2GP-PLYP-D3(BJ)": -0.19, "CCSD(T)": -0.32}, {"member": "e⁻ + GaI3 → GaI2⁻ + I (X = I)", "ωB97M-V": -0.54, "PBE0-D3(BJ)": -0.3, "r²SCAN-D4": -0.29, "B2GP-PLYP-D3(BJ)": -0.27, "CCSD(T)": -0.42}], "agreement": {"margin": 0.05, "all methods": {"on_each_member's_sign": {"agree": 5, "disagree": 0}, "on_each_pair's_order": {"agree": 9, "disagree": 0, "too_close_to_tell": 1}}, "PBE0-D3(BJ) against ωB97M-V": {"on_each_member's_sign": {"agree": 5, "disagree": 0}, "on_each_pair's_order": {"agree": 9, "disagree": 0, "too_close_to_tell": 1}, "mean_difference": 0.234, "mean_absolute_difference_as_percent_of_the_mean_size": 39.7, "mean_absolute_difference_in_changes_between_members_as_percent_of_their_mean_size": 1.3}, "r²SCAN-D4 against ωB97M-V": {"on_each_member's_sign": {"agree": 5, "disagree": 0}, "on_each_pair's_order": {"agree": 9, "disagree": 0, "too_close_to_tell": 1}, "mean_difference": 0.244, "mean_absolute_difference_as_percent_of_the_mean_size": 41.4, "mean_absolute_difference_in_changes_between_members_as_percent_of_their_mean_size": 1.8}, "B2GP-PLYP-D3(BJ) against ωB97M-V": {"on_each_member's_sign": {"agree": 5, "disagree": 0}, "on_each_pair's_order": {"agree": 9, "disagree": 0, "too_close_to_tell": 1}, "mean_difference": 0.252, "mean_absolute_difference_as_percent_of_the_mean_size": 42.7, "mean_absolute_difference_in_changes_between_members_as_percent_of_their_mean_size": 2.3}, "CCSD(T) against ωB97M-V": {"on_each_member's_sign": {"agree": 5, "disagree": 0}, "on_each_pair's_order": {"agree": 9, "disagree": 0, "too_close_to_tell": 1}, "mean_difference": 0.106, "mean_absolute_difference_as_percent_of_the_mean_size": 18.0, "mean_absolute_difference_in_changes_between_members_as_percent_of_their_mean_size": 4.6}}}]}